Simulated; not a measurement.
{"fragment": "RuCl4", "formula": "RuCl4", "covered_by": "Cl*, 6 in the cell, or 6.2 a nm²", "face": "CsCl-type RuSi(110)", "about": "Part of a network of reactions for the thermal atomic layer deposition of RuSi on itself. The slab was cut from the crystal at rev-vdW-DF2's lattice (a = 2.931 Å), and is 6.3 Å thick, with its lowest 50% of atoms held and Ru and Si outermost. In rev-vdW-DF2 it had the lowest surface energy of 8 endings of 5 low-index faces that aren't polar, each in its smallest cell, at chemical potentials midway between those of the film's equilibria with its two neighbouring solids. In rev-vdW-DF2's tests of this slab with Cl, CO and an adatom, a finer k-mesh than the energies' moved an energy of adsorption by up to 0.03 eV (1.5%), a wider cell (where the site was the same) by 0.02 eV (1.1%), and more held layers by 0.04 eV (2.2%), where the percentages are of those energies' mean size. The film is taken to be this form of the crystal, though it may grow in another, or be amorphous.", "method": "Plane-wave PAW DFT in our DFT code. rev-vdW-DF2 made the structures and vibrations, from starts that learned potentials proposed, and r²SCAN+rVV10, optB88-vdW and RPBE are single points on those structures. optB88-vdW is close kin to rev-vdW-DF2, so their agreement shows little. RPBE has no dispersion, so it binds large fragments too weakly, to the slab and to each other. A star marks what is adsorbed. Energies are electronic, with no zero-point energy unless they say so. PET-MAD ran with D3 dispersion. The slab is Ru32Si32, with its lowest 32 atoms held, in a cell of 0.97 nm² by 22.5 Å, with a dipole correction. Its k-mesh is 2×2 shifted for structures and 3×3 for energies, which are extrapolated from a Gaussian smearing of 0.2 eV. Each energy had a search for lower electronic states. rev-vdW-DF2's also tested for a magnet, and the other methods have spin only where it found one. In a bond or a structure the slab's atoms are marked (s) and the layer's (l), and z is from the slab's highest atom under the layer alone. Atoms count as bonded within 1.22 times the sum of their covalent radii plus 0.1 Å, and hollows of different stacking aren't told apart. Wavenumbers are with the slab held still, so by the reduced mass the stretch of a bond to one of its atoms is too low, by up to about half where that atom is much the lighter. The layer is held still too, so the stretch of a heavy atom's bond to one of its light atoms can be several times too low. The layer's copies are spectators, and whatever the equation names is added to them. Every structure has that same count, which stay whole on the slab but are arranged anew, and its energy is taken against the layer alone, as its own search arranged it, which needn't be the lowest way. What is added can squeeze the spectators into the rest of a small cell, which can cost more than on a wide face at this coverage. Only a metal atom that is added, bare or in a complex, may bond to spectators, and not if one of its ligands is their like. Any other bond to one counts as another species, and so as another step. Whether such a layer would form, or last at a process's temperature, isn't tested here.", "the_layer_alone_in_rev-vdW-DF2": {"copies_by_their_bonds": {"Cl to 1 Ru and 1 Si": 4, "Cl to 2 Ru and 1 Si": 2}}, "known_errors": ["Against 9 binding energies of H, O and small molecules on Ru, Rh and Ir, derived from measurements, the mean absolute error was 0.33 eV (29% of the mean size) in rev-vdW-DF2, 0.49 (43%) in r²SCAN+rVV10, 0.33 (29%) in optB88-vdW and 0.29 (25%) in RPBE. In rev-vdW-DF2, all of them were too strong. RPBE's error is mostly that of NH₃ and two alkanes, which it binds too weakly or not at all. In rev-vdW-DF2, 7 differences between them of over 0.2 eV (0.61 on average) were 25% off, and 100% had the right sign. So rev-vdW-DF2 missed our pass mark (0.2 eV and 25%, with differences under 50% off and 85% right in sign). Trends between faces are barely tested. No measured case had a halogen, a precursor or a large ligand, or was on Mo or a compound.", "In all 26 whole reactions that were checked against tabulated enthalpies (of metal halides, carbonyls and RuO₄), all four methods put the way from the gaseous precursor to the film too far uphill, by a mean 1.6 to 1.9 eV a molecule (47% to 57% of the mean size). Their spread doesn't show this error, and how it's shared among the steps is unknown.", "That check is of clean faces. Among spectators only two values were checked, water's binding among O on Ru and CO's barrier to burning among O on Rh (with 0.44 of a layer, against the measured 0.5), and the mean absolute error was 0.18 eV (20% of the mean size) in rev-vdW-DF2, 0.33 (37%) in r²SCAN+rVV10, 0.18 (21%) in optB88-vdW and 0.27 (30%) in RPBE. These are too few for a pass.", "A lower arrangement may exist. A fragment that is no step's reactant has seldom had such a start.", "Of 161 random states and tops on covered faces, a search twice as long from another seed found one lower by over 0.1 eV for 29 (18%), by 1.12 eV at most, and only a higher one for 25. It found one for 1 of the 2 that had none.", "In 14 random cases with no spin in the narrower cells, VASP's r²SCAN+rVV10 gave the saddles' heights over their two ends within 0.008 eV of this program's on average (1.0% of their mean size), and 0.04 eV at worst."], "search": "The learned potential PET-MAD relaxed 56 starts, and then 32 changes to the lowest. The starts brought the free molecule down onto the layer or into a hole in it, or took its poses from the clean face, so a lower form may lie behind a barrier. Some were set aside, as it bonded to a spectator (18 starts). Another learned potential relaxed the lowest again. DFT relaxed 5 of the proposed structures.", "reaction": "RuCl4(g) → RuCl4*", "its_energy_eV": {"covered": {"rev-vdW-DF2": -2.2, "r²SCAN+rVV10": -2.21, "optB88-vdW": -2.24, "RPBE": 0.84, "range": "3.08 eV, 164% of their mean size (0.04 eV without RPBE)", "signs": "differ, but only by RPBE's"}, "clean": {"rev-vdW-DF2": -4.35, "r²SCAN+rVV10": -4.6, "optB88-vdW": -4.27, "RPBE": -2.34}}, "rise_from_the_clean_face_eV": {"rev-vdW-DF2": 2.15, "r²SCAN+rVV10": 2.39, "optB88-vdW": 2.03, "RPBE": 3.18, "range": "1.15 eV, 47% of their mean size (0.36 eV without RPBE)", "signs": "agree"}, "in_rev-vdW-DF2": {"bonded": "Ru to 2 Ru and 2 Si; Cl to 1 Ru (×4)", "bonded_on_the_clean_face": "Ru to 2 Ru and 1 Si; Cl to 1 Ru (×4)", "bonds_to_the_slab_Å": {"Ru1–Si(s)": [2.27, 2.84], "Ru1–Ru(s)": [2.93, 2.93], "Cl2–Ru(s)": [2.51], "Cl3–Ru(s)": [2.5], "Cl4–Ru(s)": [2.5], "Cl5–Ru(s)": [2.51]}, "own_bonds_Å": {"Ru1–Cl2": 2.4, "Ru1–Cl3": 2.33, "Ru1–Cl4": 2.33, "Ru1–Cl5": 2.4}, "bader_charge_e": -1.28, "bader_charges_e": {"Ru1": 0.29, "Cl2": -0.39, "Cl3": -0.39, "Cl4": -0.39, "Cl5": -0.39}, "work_function_eV": {"the_layer_alone": 5.64, "with_it": 5.86}, "wavenumbers_cm-1": "81 98 118 138 178 179 187 198 205 220 230 257 288 333 335", "to_the_nearest_spectators_Å": ["Cl5–Cl(l) 3.09", "Cl2–Cl(l) 3.20", "Cl5–Cl(l) 3.20"], "structure_Å": "Ru1 0.00 0.00 1.70; Cl2 0.41 -2.32 2.12; Cl3 -0.74 2.16 2.20; Cl4 2.28 0.02 2.20; Cl5 -2.33 -0.39 2.12; Si(s) 1.24 1.75 -0.17; Si(s) -0.51 -0.72 -0.38; Ru(s) -1.34 1.79 -0.20; Ru(s) 2.13 -0.67 -0.20; Ru(s) 0.33 -3.03 -0.28; Ru(s) -2.97 -0.70 -0.28; Cl(l) -2.44 -3.45 2.55; Cl(l) 0.07 -5.50 1.87; Cl(l) -5.20 -1.77 1.87"}, "notes": ["Each method takes the free molecule at its own lowest spin, with 0 unpaired electrons in rev-vdW-DF2, but 4 in r²SCAN+rVV10. On the surface they all began from rev-vdW-DF2's spin, so one that favours another may bind it too weakly, by up to several tenths of an eV."], "doubts": ["Some of these results are doubtful; see the notes after them."], "notes_on_the_results": {"doubts": ["RuCl4*, with the layer, moves an atom of the slab by about 0.76 Å, so it doesn't simply lie on the face as that was cut.", "In rev-vdW-DF2 2 of 5 starts of RuCl4* didn't stay as they were. The lowest of those bonded to a spectator, or changed or pushed off one, 0.79 eV below the given state, which may be short-lived."]}, "run_times": ["a search for a fragment's layers with the learned potential PET-MAD (80 atoms): 1,948 s on 16 vCPUs (AMD EPYC).", "anneals by molecular dynamics, and relaxations with a learned potential, and not DFT (70 atoms): 118 s on one shared H100.", "relaxations with a learned potential, and not DFT, 2 runs (70 to 75 atoms): 1 s each on one shared H100.", "rev-vdW-DF2 relaxation of a slab in our DFT code, 10 runs (70 to 75 atoms): 57 to 166 s each on 16 vCPUs (AMD EPYC, Intel Xeon).", "rev-vdW-DF2 single point on a slab in our DFT code, with a search for lower electronic states, 7 runs (70 to 75 atoms): 21 to 383 s each on 16 vCPUs (AMD EPYC, Intel Xeon).", "a search for a fragment's poses with the learned potential PET-MAD (69 atoms): 687 s on 16 vCPUs (AMD EPYC).", "a search for a fragment's poses among spectators with the learned potential PET-MAD (75 atoms): 504 s on 16 vCPUs (Intel Xeon).", "r²SCAN+rVV10 single point on a slab in our DFT code, with a search for lower electronic states, 4 runs (70 to 75 atoms): 80 to 353 s each on 16 vCPUs (AMD EPYC, Intel Xeon).", "optB88-vdW single point on a slab in our DFT code, with a search for lower electronic states, 4 runs (70 to 75 atoms): 34 to 239 s each on 16 vCPUs (AMD EPYC, Intel Xeon).", "RPBE single point on a slab in our DFT code, with a search for lower electronic states, 4 runs (70 to 75 atoms): 31 to 350 s each on 16 vCPUs (AMD EPYC, Intel Xeon).", "rev-vdW-DF2 force constants of an adsorbate by finite differences in our DFT code (75 atoms): 306 s on 16 vCPUs (AMD EPYC).", "rev-vdW-DF2 relaxation with a molecule's height held in our DFT code, with the learned potential PET-MAD choosing the steps (75 atoms): 1,262 s on 16 vCPUs (Intel Xeon)."]}